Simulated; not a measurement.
{"formula": "Ni4PdPt5", "space_group": "Pmmm", "property": "magnetic ground state among collinear orders", "method": {"name": "r²SCAN", "program": "dft", "known_error": "On metals of V to Ni other than oxides and halides in our tests, it told rightly whether a magnet has a net moment or is an antiferromagnet in 82 of 96, made strong magnets' net moments 14% too large on average, and gave moments to 13 of 22 that have no magnetic order. Its competing phases and elements may have used any of our builds. Put on one zero, their energies agreed within 0.13 meV per atom in nine of ten, but about one magnetic run in fifty ended in another state."}, "notes": ["The moments are spins alone, and a site's is that within a sphere whose radius is about 0.4 of its atom's shortest bond.", "A label such as Ni1 counts that element's sites, in the structure's order.", "The values with spin–orbit coupling rest on a further run, with no atom moved and the spins started along c. All the others leave it out.", "Moments that are too large can reverse the polarisation's sign, as they do in iron.", "In our tests r²SCAN made most magnetic metals' net moments too large, a few by over half. A weak moment can be several times too large, and even a large one may not be real."], "caution": "Some of these results are doubtful; see the notes after them.", "structure": {"cell": {"a": 2.718, "b": 3.617, "c": 13.801}, "sites": [["Ni", "2q", 0, 0, 0.2069], ["Ni", "2q", 0, 0, 0.4028], ["Pd", "1a", 0, 0, 0], ["Pt", "1h", 0.5, 0.5, 0.5], ["Pt", "2t", 0.5, 0.5, 0.1113], ["Pt", "2t", 0.5, 0.5, 0.3057]], "relaxed_in": "r²SCAN", "starting_structure": "a calculated one from the Alexandria database"}, "values": {"magnetic_order": "ferromagnetic", "kind_of_order_is_decided_in_this_method": true, "net_moment_μB_per_formula_unit": 5.86, "magnetisation_T": 0.5, "site_moments_μB": {"Ni1": 1.02, "Ni2": 0.98, "Pd": 0.25, "Pt1": 0.4, "Pt2": 0.39, "Pt3": 0.4}, "spin_polarisation_at_fermi_level_percent": -56, "with_spin_orbit": {"sizes_of_spin_moments_μB": {"Ni": 0.96, "Pd": 0.19, "Pt": 0.37}, "net_spin_moment_μB_per_formula_unit": 5.52}, "without_it_on_the_same_k_points": {"sizes_of_spin_moments_μB": {"Ni": 0.99, "Pd": 0.21, "Pt": 0.38}, "net_spin_moment_μB_per_formula_unit": 5.7}, "list_of_orders": [{"order": "parallel spins", "energy_meV_per_magnetic_atom": 0}, {"order": "spins opposed in none of the Ni2–Ni2 pairs at 2.68 Å, all of the Pt2–Pt2 pairs at 3.08 Å, none of the Ni1–Ni1 pairs at 3.62 Å and all at 5.72 Å", "energy_meV_per_magnetic_atom": 7.1}, {"order": "spins opposed in all of the Ni2–Ni2 pairs at 2.68 Å, all of the Pt2–Pt2 pairs at 3.08 Å, none of the Ni1–Ni1 pairs at 3.62 Å and all at 5.72 Å (0.3 μB on only 4/5 of the Pt)", "energy_meV_per_magnetic_atom": 44}]}, "ground_state": {"method": "r²SCAN", "program": "dft", "energy_above_hull_meV_per_atom": 21}, "notes_on_the_results": {"notes": ["By their coarse meshes of k-points, the list's energies can be several meV off.", "The polarisation is averaged over about 0.1 eV, and is negative since it favours the minority spin.", "This is the lowest state found from 44 collinear starts. The list's distances and energies, per Ni, are from rougher runs with fewer k-points, on the structure relaxed from parallel spins. With the two compared states relaxed and with the full k-points, the best other state lies 7.8 meV per Ni higher. The list leaves out further states, from +47 up."]}}